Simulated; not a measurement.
{"formula": "YOF", "space_group": "P4/nmm", "property": "electric field gradients and quadrupole couplings", "method": {"name": "r²SCAN", "program": "dft", "known_error": "In our tests on 74 crystals, 83 quadrupole couplings of various elements lay typically 10% from the measured ones, and within 25% four times in five, though small ones can be far off."}, "notes": ["The gradients are for atoms at rest. Vzz is the tensor's principal value of largest size. A coupling is the size of eQVzz/h, for the isotope's tabulated quadrupole moment Q (Stone, IAEA, INDC(NDS)-0833, 2021).", "The remaining notes are on the crystal's structure and ground state.", "A crystal with this formula and space group has been made, but this one began from another, predicted structure, and needn't have the same arrangement of atoms.", "The gap in r²SCAN is typically 20 to 30% too narrow, by our tests."], "structure": {"origin_choice": 2, "cell": {"a": 3.866, "c": 5.495}, "sites": [["Y", "2c", 0.25, 0.25, 0.1971], ["O", "2a", 0.75, 0.25, 0], ["F", "2c", 0.25, 0.25, 0.5988]], "relaxed_in": "r²SCAN", "starting_structure": "a guess, made by putting other elements into a known structure and scaling its cell"}, "values": {"sites": {"Y": {"Vzz_1e21_V_per_m2": -3.03, "asymmetry": 0.0}, "O": {"Vzz_1e21_V_per_m2": 0.66, "asymmetry": 0.0, "Vzz_axis": "along c", "isotope": "17O", "quadrupole_coupling_size_MHz": 0.411, "highest_NQR_line_MHz": 0.123}, "F": {"Vzz_1e21_V_per_m2": -0.49, "asymmetry": 0.0}}}, "ground_state": {"method": "r²SCAN", "program": "dft", "energy_above_hull_meV_per_atom": 114, "magnetic_order": "none"}, "notes_on_the_results": {"notes": ["By Löwdin's projections, O's p orbital along the axis of Vzz holds 1.68 electrons, and the two across it 1.66 each on average. These counts move charge from anions to cations, so they compare only between sites with like neighbours, and to about 0.03 electron. In our tests an imbalance of under 0.2 electron followed the gradient poorly.", "The remaining notes are on the crystal's structure and ground state.", "The crystal lies 114 meV per atom above another structure of this formula, a measured one (COD 2106385) in space group R-3m."]}, "run_times": {"this_property": ["r²SCAN single point with electric field gradients (6 atoms, 490 k-points): 4 s on 4 vCPUs (AMD EPYC).", "r²SCAN single point (6 atoms, 490 k-points): 5 s on 4 vCPUs (AMD EPYC).", "Together these used 36 vCPU-seconds."]}}